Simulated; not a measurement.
{"film": "amorphous In–Ga–Zn oxide (In:Ga:Zn = 2:3:1)", "defect": "one added H", "method": "Plane-wave PAW DFT in VASP 6.6.1, with the potentials In_d, Ga_d_GW, Zn, O and H, at 450 eV, in a periodic amorphous cell of about 72 metal atoms, made self-consistent at the one k-point (¼, ¼, ¼). Each run begins with a rough one in PBEsol, which in a charged cell gives a BRMIX warning, as it starts from neutral atoms. Every run is a single point at a structure that r²SCAN relaxed in our DFT code, in a cell that a learned potential had quenched. A defect's structure is a minimum from a search about one site. It needn't be the lowest there, nor its charge the stable one. The cell has one defect for about 100 O, and a uniform background cancels any charge. Its O are matched to the perfect film's by the least movement, which also names any vacant site, and a distance from the defect is from the nearest of that site and its H. r²SCAN and LAK are meta-GGAs, and HSE06 is a screened hybrid. A quadrupole coupling, as NMR sees it, is C_Q = eQV_zz/h, where V_zz is the largest principal value in size of the electric field gradient at the nucleus, with the atoms at rest and no spin. η is that tensor's asymmetry, from 0 to 1, and near 1 the sign of C_Q means little. Q is 2.85783 for ²H, −25.58 for ¹⁷O, 772 for ¹¹⁵In, 107 for ⁷¹Ga and 122 for ⁶⁷Zn, in mb (Pyykkö, Mol. Phys. 116, 1328, 2018), the last good to 8%. The cores are frozen, so their polarisation is left out. The atoms described are any H, any hydroxyl's O, the nearest metal to any H on metal and, where electrons are trapped, the nearby metal or pair of metals whose spheres gain most s electrons in r²SCAN. Beside an H, those must also match the metals that hold the electrons in our DFT code. If that leaves no O or no metal, the most changed one is added, which is that within 4 Å whose 1s level the defect moves most, up or down. In, Ga and Zn count as bonded to O within 2.65, 2.35 and 2.5 Å, and to H within 2.45, 2.2 and 2.25, and H to O within 1.3.", "film's_making": "The film is modelled by 8 cubic, periodic and stoichiometric cells of 174 atoms, with no surface and no hydrogen of their own. A learned potential cooled each from a melt, at 10 K/ps from 1,900 to 700 K, at no pressure. r²SCAN relaxed the cells to zero pressure, though a cube keeps a shear stress of about 1 GPa, and aged them: it put a vacancy (neutral, and +2) or a proton at each O, or a hydride beside each metal atom, relaxed, undid that and relaxed again, and kept any form that was over 0.04 eV lower with no O–O or metal–metal bond. A wider search can still find lower ones. A sputtered or ALD film isn't made so, and its structure may differ.", "known_errors": "Against PySCF's r²SCAN with all electrons in 11 small molecules, the gradients at In, Ga and Zn were on average 10 to 12% too small with the usual potentials, and 2 to 4% with semicore ones, which free the next s and p shells. With either they were about 4% too small at O, and 3% too large at H. In four cells of amorphous InGaZnO₄, semicore potentials raised In's by 10%, Ga's by 9% and Zn's by 4%. No value here is corrected for that. In five defects' cells with the usual potentials, a cutoff of 600 eV or four k-points moved an element's in r²SCAN by under 1% on average. No larger cell was tried, and no second code has repeated a film.", "lab_check": "Against seven measured couplings of Zn, Ga and O in crystalline oxides and hydroxides, r²SCAN's median miss was 20%, which misses our bar of 15%, LAK's 20% and HSE06's 18%. r²SCAN's were 20 to 26% too small at three Ga, 43% at the one Zn, and up to 17% too large at three O. With semicore potentials, which we tried afterwards, its median miss was 18%. We found none at In or H, or in a film.", "series": "Quadrupole couplings: added H atoms in amorphous In–Ga–Zn oxide (In:Ga:Zn = 2:3:1)", "cell": {"name": "cell 2, site 93", "atoms_with_no_defect": "In24 Ga36 Zn12 O102", "side_Å": 12.98, "film's_density_g/cm³": 5.81}, "charge": "−1", "hydrogen_is": "H on metal", "atoms_within_4_Å_of_the_defect_or_described_below,_by_their_numbers_in_this_cell,_xyz_in_Å": "H 174: 0.00 0.00 0.00; Ga 47: 0.89 1.31 0.26; Zn 66: -0.13 -1.50 -0.86; O 121: -2.18 -0.50 1.02; Ga 36: 1.19 -1.05 1.91; O 76: 0.59 -2.34 0.80; O 142: 0.34 0.48 2.51; O 159: 2.48 -0.29 0.74; O 86: -0.55 2.45 0.71; O 93: 1.40 1.67 -1.46; O 111: -1.19 0.39 -2.36; O 131: 1.18 -1.15 -2.30; Ga 49: 0.57 0.51 -2.89; In 18: -1.62 1.36 2.15; O 89: -1.70 -2.56 -1.16; O 94: 2.26 2.24 1.27; Ga 40: -2.21 1.87 -2.19; Ga 27: -3.66 0.14 0.05; Ga 38: -2.31 -1.94 2.17; O 95: -3.43 1.77 -0.80", "about_this_form": ["This form came from a search for H on metal, which usually isn't the lowest at this charge: in r²SCAN a hydroxyl beside a metal–metal bond is often lower.", "The film doesn't go back once this defect is undone, so its changes include a lasting rearrangement."], "nuclei": [{"nucleus": "²H of atom 174", "is": "an H on metal", "neighbours_(and_how_many_O_each_metal_has)": "Ga at 1.61 Å (4 O), Zn at 1.74 Å (3 O); nearest O at 2.45 and 2.54 Å", "C_Q_MHz": {"r²SCAN": 0.089, "LAK": 0.091, "HSE06": 0.092}, "η": {"r²SCAN": 0.07, "LAK": 0.07, "HSE06": 0.07}}, {"nucleus": "¹⁷O of atom 159", "is": "the most changed O within 4 Å", "neighbours_(and_how_many_O_each_metal_has)": "Ga at 1.90 Å (4 O), Ga at 1.93 Å (5 O), Ga at 1.94 Å (5 O), Ga at 2.31 Å (4 O)", "from_the_defect_Å": 2.61, "in_the_perfect_film": "Ga at 1.88 Å (5 O), Ga at 1.90 Å (5 O), Ga at 2.02 Å (5 O)", "moved_from_there_Å": 0.2, "in_the_perfect_film_in_r²SCAN": {"C_Q_MHz": 5.16, "η": 0.3}, "C_Q_MHz": {"r²SCAN": 3.91, "LAK": 3.67, "HSE06": 4.07}, "η": {"r²SCAN": 0.52, "LAK": 0.53, "HSE06": 0.51}}, {"nucleus": "⁷¹Ga of atom 47", "is": "the nearest metal to an H on metal", "neighbours": "O at 1.83, 1.89, 1.94 and 2.31 Å; H at 1.61 Å; nearest metal Ga at 2.90 Å", "from_the_defect_Å": 1.61, "in_the_perfect_film": "O at 1.85, 1.90, 1.92, 1.96 and 2.02 Å; nearest metal Ga at 2.90 Å", "moved_from_there_Å": 0.35, "in_the_perfect_film_in_r²SCAN": {"C_Q_MHz": -17.5, "η": 0.9}, "C_Q_MHz": {"r²SCAN": 18.6, "LAK": 18.9, "HSE06": 19.0}, "η": {"r²SCAN": 0.49, "LAK": 0.51, "HSE06": 0.48}}], "other_atoms_within_4_Å": {"columns": "the atom (and its neighbours), its distance from the defect in Å, C_Q in MHz in the perfect film in r²SCAN, the same here in r²SCAN, LAK and HSE06, and η here in r²SCAN", "rows": ["Zn 66 (3 O and 1 H, was 4 O) 1.74 29.0 23.1 23.3 23.3 0.56", "O 121 (InGa2) 2.45 4.11 5.48 5.33 5.59 0.80", "Ga 36 (4 O) 2.49 23.3 -20.6 -20.7 -21.6 0.93", "O 76 (InGaZn) 2.54 6.09 4.88 4.55 5.02 0.43", "O 142 (InGaZn, was InGa2) 2.58 3.29 3.99 3.83 4.07 0.94", "O 86 (In2Ga) 2.61 4.98 5.17 4.78 5.43 0.33", "O 93 (InGa2) 2.62 5.04 3.63 3.35 3.79 0.08", "O 111 (Ga2, was Ga2Zn) 2.67 4.96 4.59 4.27 4.79 0.81", "O 131 (Ga2Zn) 2.83 5.97 6.24 5.88 6.41 0.30", "Ga 49 (5 O) 2.99 -15.9 -8.8 -9.0 -9.2 0.59", "In 18 (6 O) 3.02 -249 -153 -151 -161 0.32", "O 89 (InGaZn) 3.29 5.15 5.40 4.99 5.63 0.27", "O 94 (Ga2Zn2) 3.43 -2.34 -1.90 -1.88 -1.93 0.54", "Ga 40 (4 O) 3.63 10.7 -13.3 -13.4 -14.1 0.83", "Ga 27 (5 O, was 4 O) 3.66 28.2 27.0 27.3 28.0 0.54", "Ga 38 (4 O) 3.72 -10.7 16.9 17.0 17.5 0.63", "O 95 (Ga2Zn) 3.95 5.16 5.60 5.36 5.73 0.57"]}, "run_times": ["r²SCAN ground state, with core levels and field gradients, in VASP, 2 runs (174 to 175 atoms): 697 to 945 s each on 16 vCPUs (AMD EPYC).", "LAK ground state, with core levels and field gradients, in VASP (175 atoms): 698 s on 16 vCPUs (AMD EPYC).", "HSE06 ground state, with core levels and field gradients, in VASP (175 atoms): 2,610 s on 16 vCPUs (Intel Xeon)."]}